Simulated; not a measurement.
{"formula": "Mg8RuAu2", "space_group": "Immm", "property": "plasma frequency and Fermi velocity", "method": {"name": "r²SCAN", "program": "The DFT code and BoltzTraP2 26.3.1", "known_error": "In our tests on 28 metals, its plasma frequencies missed the measured ones by 13% in the median and were mostly too high, most of all in the magnets Fe and FeSn, at 1.7 and 2.6 times the measured."}, "notes": ["BoltzTraP2 interpolated the bands from 1151 irreducible k-points. The sums over the Fermi surface are at 300 K, without spin–orbit coupling. The plasma frequency is Drude's, unscreened. All electrons are taken to have one mean free path λ, which isn't calculated. Correlations that make electrons heavier are left out."], "structure": {"cell": {"a": 4.474, "b": 7.554, "c": 12.155}, "sites": [["Mg", "4g", 0, 0.3041, 0], ["Mg", "4i", 0, 0, 0.138], ["Mg", "8l", 0, 0.2218, 0.3475], ["Ru", "2b", 0, 0.5, 0.5], ["Au", "4j", 0.5, 0, 0.3024]], "relaxed_in": "r²SCAN", "starting_structure": "a calculated one from the Alexandria database"}, "values": {"plasma_frequency_eV": 4.38, "rms_fermi_velocity_1e5_m_per_s": 6.55, "resistivity_times_mean_free_path_1e-16_ohm_m2": 17.6, "lowest_plasma_frequency_eV": 2.78, "highest_plasma_frequency_eV": 5.33, "resistivity_times_mean_free_path_along_best_axis_1e-16_ohm_m2": 11.9, "resistivity_times_mean_free_path_along_worst_axis_1e-16_ohm_m2": 37.9}, "ground_state": {"method": "r²SCAN", "program": "dft", "energy_above_hull_meV_per_atom": 58, "magnetic_order": "none"}, "notes_on_the_results": {"notes": ["The plasma frequency is 5.33 eV along a, 4.61 along b and 2.78 along c, with a root mean square of 4.38. On their own k-mesh, these sums have 0.32 states per eV and atom at the Fermi level.", "The resistivity times λ is 11.9 × 10⁻¹⁶ Ω m² along a, 16.4 along b and 37.9 along c, with a harmonic mean of 17.6."]}, "run_times": {"this_property": ["r²SCAN single point with band energies, 7 runs (11 atoms, 288 k-points): from 8 s (bands at 77 k-points) to 29 s (bands at 1,151 k-points) on 16 vCPUs (AMD EPYC), summing to 2.2 min.", "BoltzTraP2, band interpolation and Boltzmann transport, 4 runs (11 atoms, 6 bands): from 6 s (77 irreducible k-points) to 14 s (1,151 irreducible k-points) on 4 vCPUs (AMD EPYC), summing to 36 s.", "Together these used 38 vCPU-minutes."]}}